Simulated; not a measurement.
{"formula": "LaNi2B", "space_group": "P6_222", "property": "Bader charges", "method": {"name": "r²SCAN, with Bader's analysis of the density", "program": "our DFT code", "known_error": "In our tests on over 100 crystals, our DFT code's and VASP's mean charges of an element differed by 0.01 e in the median, and by about 0.3 e at most, in perchlorates, where our DFT code's match a calculation with all the electrons."}, "notes": ["A Bader charge is not an oxidation state: in a salt it's usually smaller, and in an alloy it also counts how the atoms share the space.", "Our own script averages the atoms' charges, and gives any maximum of the density on a bond between two like atoms of a non-metal or metalloid to those atoms.", "Electrons between the atoms, as in an electride, count as an atom's unless the density has a maximum there."], "values": {"mean_charges_e": {"La": 1.39, "Ni": -0.39, "B": -0.6}, "mean_basin_volumes_Å3": {"La": 19.3, "Ni": 13.6, "B": 11.0}}, "structure": {"cell": {"a": 5.503, "c": 6.585}, "sites": [["La", "3c", 0.5, 0, 0], ["Ni", "6i", 0.1347, 0.2694, 0], ["B", "3d", 0.5, 0, 0.5]], "relaxed_in": "r²SCAN", "starting_structure": "a calculated one from the Alexandria database"}, "ground_state": {"method": "r²SCAN", "program": "our DFT code", "energy_above_hull_meV_per_atom": 72, "magnetic_order": "none"}, "run_times": {"this_property": ["Our DFT code, r²SCAN single point with Bader charges (12 atoms, 648 k-points): 71 s on 4 vCPUs (Intel Xeon)."]}}